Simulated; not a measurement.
{"formula": "CeO2", "space_group": "Fm-3m", "property": "the optical frequencies, with the atoms that move in each", "method": {"name": "lattice dynamics at Γ, starting from the crystal as relaxed in vdW-DF-cx", "program": "VASP 6.6.1", "run_in": "vdW-DF-cx", "as_run": ["VASP calculated the vibrations at Γ from displacements in vdW-DF-cx, for the relaxed crystal."], "in_general": "The harmonic frequencies at the zone centre of the primitive cell are calculated in the ground state's own method and magnetic order, for a metal or an insulator. They leave out the longitudinal shift, anharmonicity and the rest of the zone, so they can't show that a crystal is stable. Against 15 or more crystals' measurements, r²SCAN's and HSE06's highest frequency was typically 2 or 3% off, more if soft. Our DFT code gives the force constants, or VASP the forces on displaced atoms, from which our own scripts take them. The scripts impose the crystal's symmetry and the acoustic sum rule, and find the modes."}, "notes": ["VASP calculated the vibrations at Γ from displacements in vdW-DF-cx, for the relaxed crystal."], "values": {"lowest_optical_vibration_at_Γ_in_cm⁻¹": 280, "highest_vibration_at_Γ_without_the_longitudinal_shift_in_cm⁻¹": 434}, "structure": {"cell": {"a": 5.419}, "sites": [["Ce", "4a", 0, 0, 0], ["O", "8c", 0.25, 0.25, 0.25]], "relaxed_in": "vdW-DF-cx", "starting_structure": "a measured one from the Crystallography Open Database"}, "notes_on_the_results": {"notes": ["Optical vibrations at Γ in cm⁻¹, each with the element that has the largest share of its kinetic energy: 280 (×3, 81% O), 434 (×3, 100% O). In a polar crystal these are the transverse frequencies.", "Each element's frequency in cm⁻¹, if one of its atoms moved in every primitive cell, all in step, with the other atoms held, as a root mean square over sites and directions: Ce 121 and O 355. That leaves out the forces between an atom and its own copies, the nearest 3.8 Å away, so an atom that moved alone could be far faster. The root mean square of all the frequencies at Γ, with the three acoustic ones as zero, is 298 cm⁻¹."]}, "run_times": {"this_calculation": ["VASP, vdW-DF-cx forces in one displaced cell for Γ phonons, 2 runs (3 atoms, 7×7×7 k-mesh): 37 to 46 s each on 16 vCPUs (Intel Xeon)."]}}